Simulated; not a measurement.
{"formula": "Sc2InTe4", "space_group": "Cmcm", "property": "orbital make-up of the electronic states", "method": {"name": "r²SCAN+rVV10, with Löwdin's projections of the states", "program": "our DFT code", "known_error": "In our tests on 61 crystals, our DFT code and VASP agreed within 0.05 eV on a centre and 1 point on a share nine times in ten, but another choice of orbitals often changes a share by 10 to 60% of itself, and typically moves a centre by 0.1 eV, or by 0.3 for an early metal's d and 0.7 for a metal's p."}, "notes": ["Our DFT code projects the states on free atoms' orbitals, made orthogonal by Löwdin's method, and our own script averages over energy, so counts and shares are approximate.", "A shell's centre is the mean energy of the middle 80% of its filled states, over all its element's atoms, and its marks are the means around their 10% and 90% points. Its count includes its share of the bonds, so a formally empty shell has one too.", "Energies are from the Fermi level, and states are counted down to −17 eV. A shell may have gaps between its marks, so its centre is a mean and needn't be a level. Weight in a distant band can pull a mark far out, and the centre too.", "Densities of states are of both spins, and are converged to about 5%, except beside narrow peaks and in dips. Those at the Fermi level are averaged over about 0.1 eV, so beside a steep edge they take in its tail.", "The rest of the states lies in shells that aren't named, such as most elements' outer s, or in no orbital, as between the atoms. Most metals' empty p shells aren't projected on, so their neighbours' counts and shares take in part of that weight.", "The d shell of Sc is wide enough to take in part of the neighbours' states, so its weight in the filled states and at the Fermi level can be too high.", "These states are calculated without spin–orbit coupling, which would split In 5p and Te 5p."], "values": {"filled_shells": {"Sc 3d": {"electrons_per_atom": 1.7, "centre_eV": -2.52, "lower_mark_eV": null, "upper_mark_eV": -1.0}, "In 5s": {"electrons_per_atom": 1.5, "centre_eV": -4.24, "lower_mark_eV": -7.5, "upper_mark_eV": -0.4}, "In 5p": {"electrons_per_atom": 1.4, "centre_eV": null, "lower_mark_eV": null, "upper_mark_eV": -1.5}, "Te 5s": {"electrons_per_atom": 1.7, "centre_eV": -11.07, "lower_mark_eV": -11.7, "upper_mark_eV": -9.5}, "Te 5p": {"electrons_per_atom": 4.6, "centre_eV": -2.61, "lower_mark_eV": -4.6, "upper_mark_eV": -1.0}}, "states_at_the_fermi_level_per_eV_per_atom": 0.18, "mean_states_per_eV_per_atom_in_ranges_from_the_fermi_level": {"−1.5 to 0 eV": 0.48, "−0.3 to 0 eV": 0.2, "0 to 0.3 eV": 0.25, "0 to 1.5 eV": 0.4}, "shares_at_the_fermi_level_percent": {"Te 5p": 37, "In 5s": 28, "Sc 3d": 26, "In 5p": 4, "Te 5s": 2, "the rest": 4}, "states_at_the_fermi_level_per_eV_per_atom_of_its_element": {"Sc 3d": 0.17, "In 5s": 0.36, "In 5p": 0.048, "Te 5s": 0.005, "Te 5p": 0.12}}, "structure": {"cell": {"a": 4.079, "b": 13.773, "c": 14.593}, "sites": [["Sc", "8f", 0, 0.364, 0.064], ["In", "4c", 0, 0.1032, 0.25], ["Te", "4a", 0, 0, 0], ["Te", "4c", 0, 0.4454, 0.25], ["Te", "8f", 0, 0.2742, 0.6165]], "relaxed_in": "r²SCAN+rVV10", "starting_structure": "a calculated one from the Alexandria database"}, "ground_state": {"method": "r²SCAN+rVV10", "program": "our DFT code", "energy_above_hull_meV_per_atom": 85, "magnetic_order": "none"}, "notes_on_the_results": {"notes": ["Part of In 5p lies far down, among the s bands, which pull its lower mark down to −11.3 eV, and can pull its centre too, which comes out at −5.02 eV, so neither is given as a value.", "Part of Sc 3d lies far down, among the s bands, which pull its lower mark down to −7.2 eV, so that isn't given as a value.", "Within 1.5 eV of the Fermi level the density of states, per eV and atom and averaged over about 0.1 eV, is highest (1.35) at the upper end of that range. Within 1.5 eV of the Fermi level it is lowest (0.12) at +0.65 eV."]}, "run_times": {"this_property": ["Our DFT code, r²SCAN+rVV10 single point with density of states (14 atoms, 243 k-points, 1,445-point k-mesh for the density of states): 75 s on 16 vCPUs (AMD EPYC)."]}}